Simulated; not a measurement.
{"formula": "BaZn2F6", "space_group": "C2/m", "property": "relaxed structure and formation energy", "method": {"name": "r²SCAN", "program": "dft", "known_error": "On oxides and halides in our tests, it missed measured formation enthalpies by 0.07 eV per atom and volumes by 1% on average. Its competing phases and elements may have used any of our builds. Put on one zero, their energies agreed within 0.13 meV per atom in nine of ten, but about one magnetic run in fifty ended in another state."}, "notes": ["A learned potential took the relaxation's first steps, and DFT finished it. No distortion of lower symmetry was looked for, except any that an order of spins or orbitals brings, so the crystal may be unstable against one.", "The hull is built from a list of measured and predicted phases of these elements, in the same method. Most of those were relaxed by a learned potential and then loosely by DFT, which in a few left the potential's cell as it was.", "A label such as F1 counts that element's sites, in the structure's order.", "The formation energy is relative to bcc Ba, hcp Zn and F₂ molecules.", "The gap of a halide in r²SCAN is typically 25 to 35% too narrow, by our tests."], "structure": {"cell": {"a": 10.124, "b": 4.143, "c": 7.699, "beta": 117.62}, "sites": [["Ba", "2a", 0, 0, 0], ["Zn", "4i", 0.1722, 0, 0.5839], ["F", "4i", 0.0152, 0, 0.6737], ["F", "4i", 0.2901, 0, 0.4247], ["F", "4i", 0.3289, 0, 0.8571]], "relaxed_in": "r²SCAN", "before_relaxation": {"source": "a calculated one from the Alexandria database", "space_group": "C2/m", "cell": {"a": 10.392, "b": 4.222, "c": 7.8, "beta": 118.32}, "sites": [["Ba", "2a", 0, 0, 0], ["Zn", "4i", 0.1722, 0, 0.5848], ["F", "4i", 0.017, 0, 0.6751], ["F", "4i", 0.2867, 0, 0.4229], ["F", "4i", 0.3308, 0, 0.8605]]}}, "values": {"formation_energy_eV_per_atom": -3.094, "energy_above_hull_meV_per_atom": 52, "cohesive_energy_eV_per_atom": 4.23, "band_gap_eV": 5.21, "gap_is_direct": false, "least_direct_gap_eV": 5.4, "density_g_per_cm3": 4.43, "volume_Å3_per_atom": 15.9, "magnetic_order": "none", "dimensions_of_bonding": 3, "is_polar": false, "nearest_neighbours_Å": {"Zn–F": 1.96, "Ba–F": 2.59}, "neighbours": {"Ba": "6 F at 2.59 Å [BaF₆ octahedron, angles 74 to 106°; 2 more F at 3.23 Å]", "Zn": "6 F at 1.96 to 2.11 Å [ZnF₆ octahedron, angles 79 to 103°]", "F1": "2 Zn at 2.01 Å (101° apart) and 1 Ba at 2.59 Å", "F2": "3 Zn (1 at 2.07 and 2 at 2.11 Å)", "F3": "1 Zn at 1.96 Å and 2 Ba at 2.59 Å"}, "shortest_distances_of_other_pairs_Å": {"Zn–Zn": 3.11, "Ba–Zn": 3.96}, "lowest_mixture_of_other_formulas": [{"formula": "Ba2Zn3F10", "space_group": "C2/m", "share_of_atoms": 0.625, "formation_energy_eV_per_atom": -3.253, "structure_is_from": "the Materials Project"}, {"formula": "Ba2Zn7F18", "space_group": "P-1", "share_of_atoms": 0.375, "formation_energy_eV_per_atom": -2.968, "structure_is_from": "the Materials Project"}], "energy_above_that_mixture_meV_per_atom": 52}, "notes_on_the_results": {"notes": ["Through its 6 F, Ba shares edges with 2 Ba, and corners with 8 Zn. Through its 6 F, Zn shares edges with 3 Zn, and corners with 4 Ba and 2 Zn (Zn–F–Zn 157°).", "Another structure of this formula, one from Alexandria in space group P-31m, lies 28 meV per atom below the crystal. That structure has a formation energy of −3.123 eV per atom and 15.5 Å³ per atom, and is listed with 9 atoms in its primitive cell. On its own mesh of k-points, that structure's gap is 5.4 eV in r²SCAN.", "No moments survive from a start with parallel spins.", "The band gap is indirect, from the zone-boundary point k = (0.5, 0.5, −0.5) to Γ. The least direct gap lies at Γ. Here k is in the reciprocal axes of the conventional cell."]}, "run_times": {"relaxation_and_ground_state": ["The learned potential PET-MAD, first guess at the structure, which DFT may not use (9 atoms): 11 s on 4 vCPUs (AMD EPYC).", "r²SCAN single point, 2 runs (9 atoms): 11 s (72 k-points, spin-polarised) and 15 s (288 k-points) on 4 vCPUs (AMD EPYC).", "r²SCAN relaxation (9 atoms, 72 k-points, 6 steps): 13 s on 4 vCPUs (AMD EPYC).", "r²SCAN single point with band energies, 2 runs (9 atoms, 72 k-points): 9 s (bands at 35 k-points) and 18 s (bands at 131 k-points) on 4 vCPUs (AMD EPYC).", "Together these used 5.1 vCPU-minutes."]}}